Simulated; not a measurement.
{"formula": "LaMgPdSi2", "space_group": "I-4m2", "property": "plasma frequency and Fermi velocity", "method": {"name": "r²SCAN", "program": "The DFT code and BoltzTraP2 26.3.1", "known_error": "In our tests on 28 metals, its plasma frequencies missed the measured ones by 13% in the median and were mostly too high, most of all in the magnets Fe and FeSn, at 1.7 and 2.6 times the measured."}, "notes": ["BoltzTraP2 interpolated the bands from 187 irreducible k-points. The sums over the Fermi surface are at 300 K, without spin–orbit coupling. The plasma frequency is Drude's, unscreened. All electrons are taken to have one mean free path λ, which isn't calculated. Correlations that make electrons heavier are left out."], "structure": {"cell": {"a": 4.223, "c": 10.841}, "sites": [["La", "2a", 0, 0, 0], ["Mg", "2c", 0, 0.5, 0.25], ["Pd", "2d", 0, 0.5, 0.75], ["Si", "4e", 0, 0, 0.3902]], "relaxed_in": "r²SCAN", "starting_structure": "a calculated one from the Open Quantum Materials Database"}, "values": {"plasma_frequency_eV": 3.9, "rms_fermi_velocity_1e5_m_per_s": 6.63, "resistivity_times_mean_free_path_1e-16_ohm_m2": 22.0, "lowest_plasma_frequency_eV": 3.51, "highest_plasma_frequency_eV": 4.09, "resistivity_times_mean_free_path_along_best_axis_1e-16_ohm_m2": 21.4, "resistivity_times_mean_free_path_along_worst_axis_1e-16_ohm_m2": 23.6}, "ground_state": {"method": "r²SCAN", "program": "dft", "energy_above_hull_meV_per_atom": 0, "magnetic_order": "none"}, "notes_on_the_results": {"notes": ["The plasma frequency is 4.09 eV in the ab plane and 3.51 along c, with a root mean square of 3.90. On their own k-mesh, these sums have 0.26 states per eV and atom at the Fermi level.", "The resistivity times λ is 21.4 × 10⁻¹⁶ Ω m² in the ab plane and 23.6 along c, with a harmonic mean of 22.0."]}, "run_times": {"this_property": ["r²SCAN single point with band energies, 3 runs (5 atoms, 512 k-points): from 14 s (bands at 89 k-points) to 23 s (bands at 320 k-points) on 4 vCPUs (AMD EPYC), summing to 54 s.", "BoltzTraP2, band interpolation and Boltzmann transport, 2 runs (5 atoms, 3 bands): 6 s (89 irreducible k-points) and 7 s (187 irreducible k-points) on 4 vCPUs (AMD EPYC).", "Together these used 4.5 vCPU-minutes."]}}